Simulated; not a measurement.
{"formula": "Ra3Cm2MoO9", "space_group": "P-3m1", "property": "band gap", "method": {"name": "HSE06, without phonons or spin–orbit coupling, but for the values that name the coupling", "program": "dft", "known_error": "We have no test on such magnets, and in our tests on four magnetic dioxides of actinides HSE06 missed the measured gap by 0.3 eV on average."}, "notes": ["That is with the moments along c, and is only an estimate, since a magnet's band edges may be other states in the two methods.", "The remaining notes are on the crystal's structure and ground state.", "Nearly all the compounds of Cm and Ra from which the hull is built are copies of like elements' compounds, so a missing competing phase is likelier than usual.", "r²SCAN can choose the wrong magnetic order, or give one to a crystal that really has none."], "structure": {"cell": {"a": 6.201, "c": 7.566}, "sites": [["Ra", "1a", 0, 0, 0], ["Ra", "2d", "1/3", "2/3", 0.3241], ["Cm", "2d", "1/3", "2/3", 0.8257], ["Mo", "1b", 0, 0, 0.5], ["O", "3e", 0.5, 0, 0], ["O", "6i", 0.1477, 0.8523, 0.6462]], "relaxed_in": "r²SCAN", "starting_structure": "a guess, made by putting other elements into another crystal's structure, with its cell estimated from like compounds, by learned potentials and a fit to DFT's volumes"}, "values": {"band_gap_eV": 2.52, "gap_type": "indirect", "valence_top_at": "Γ", "conduction_bottom_at": "L", "least_direct_gap_eV": 2.56, "least_direct_gap_at": "L", "band_gap_with_spin_orbit_eV": 2.08}, "ground_state": {"method": "r²SCAN", "program": "dft", "energy_above_hull_meV_per_atom": 0, "band_gap_eV": 1.29, "band_gap_with_spin_orbit_eV": 0.86, "magnetic_order": "antiferromagnetic"}, "notes_on_the_results": {"notes": ["The gap with spin–orbit coupling is HSE06's, less the 0.44 eV that the coupling takes from the gap in r²SCAN on this structure."]}, "run_times": {"this_property": ["HSE06 single point with band energies (15 atoms, 36 k-points, bands at 3 k-points, spin-polarised): 2.4 min on 32 vCPUs (AMD EPYC)."]}}